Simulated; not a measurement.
{"formula": "VP", "space_group": "Pnma", "property": "relaxed structure and formation energy", "method": {"name": "r²SCAN", "program": "dft", "known_error": "On magnetic metals in our tests, it missed measured formation enthalpies by 0.08 eV per atom and volumes by 2% on average. Its competing phases and elements may have used any of our builds. Put on one zero, their energies agreed within 0.13 meV per atom in nine of ten, but about one magnetic run in fifty ended in another state."}, "notes": ["A learned potential took the relaxation's first steps, and DFT finished it. No distortion of lower symmetry was looked for, except any that an order of spins or orbitals brings, so the crystal may be unstable against one.", "The hull is built from a list of measured and predicted phases of these elements, in the same method. Most of those were relaxed by a learned potential and then loosely by DFT, which in a few left the potential's cell as it was.", "In our tests the cohesive energies of 22 transition metals missed by 0.4 eV per atom on average, and a compound carries its elements' errors in proportion.", "The states at the Fermi level are averaged over about 0.1 eV.", "The formation energy is relative to bcc V and black P (measured enthalpies usually start from red P or else from white P, which lies higher)."], "caution": "Some of these results are doubtful; see the notes after them.", "values": {"formation_energy_eV_per_atom": -0.879, "energy_above_hull_meV_per_atom": 39, "cohesive_energy_eV_per_atom": 4.91, "band_gap_eV": 0.0, "states_at_fermi_level_per_eV_per_atom": 0.36, "unenhanced_sommerfeld_coefficient_mJ_per_K2_per_mol_of_atoms": 0.85, "density_g_per_cm3": 5.02, "volume_Å3_per_atom": 13.54, "magnetic_order": "antiferromagnetic", "kind_of_order_is_decided_in_this_method": true, "net_moment_μB_per_formula_unit": 0.0, "dimensions_of_bonding": 3, "is_polar": false, "nearest_neighbours_Å": {"V–P": 2.36}, "neighbours": {"V": "6 P at 2.36 to 2.53 Å and 6 V (2 at 2.83, 2 at 2.86 and 2 at 3.20 Å) [VP₆ octahedron, angles 68 to 108°]", "P": "6 V at 2.36 to 2.53 Å and 2 P at 2.79 Å"}, "lowest_mixture_of_other_formulas": [{"formula": "V4P3", "space_group": "Cmcm", "share_of_atoms": 0.7, "formation_energy_eV_per_atom": -0.933, "structure_is_from": "the Materials Project"}, {"formula": "VP2", "space_group": "C2/m", "share_of_atoms": 0.3, "formation_energy_eV_per_atom": -0.66, "structure_is_from": "the Materials Project"}], "energy_above_that_mixture_meV_per_atom": -28}, "measured": ["Measured on VP (P63/mmc): density 5 g/cm³ (X-ray).", "Measured on VP (hexagonal, P63/mmc): density 5 g/cm³ (theoretical density).", "Measured on VP (P63/mmc): formation enthalpy -255.2 kJ/mol (298 K).", "Measured on VP (P63/mmc): formation enthalpy -255.2 kJ/mol, or -1.322 eV/atom (298 K).", "Measured on VP (P63/mmc): volume 13.62 Å³/atom (diffraction)."], "structure": {"cell": {"a": 5.541, "b": 3.2, "c": 6.109}, "sites": [["V", "4c", 0.0053, 0.25, 0.1912], ["P", "4c", 0.1915, 0.25, 0.5691]], "relaxed_in": "r²SCAN", "before_relaxation": {"source": "a calculated one from the Alexandria database", "space_group": "Pnma", "cell": {"a": 5.524, "b": 3.147, "c": 6.163}, "sites": [["V", "4c", 0.0051, 0.25, 0.1899], ["P", "4c", 0.1895, 0.25, 0.5657]]}}, "notes_on_the_results": {"notes": ["Through its 6 P, V shares faces with 2 V, edges with 6 V, and corners with 12 V (V–P–V 124 to 138°).", "The crystal lies 39 meV per atom above another structure of this formula, a measured one (COD 1539250) in space group P6_3/mmc. That structure has a formation energy of −0.918 eV per atom and 14.0 Å³ per atom, and is listed with 4 atoms in its primitive cell. On its own mesh of k-points, that structure's gap is zero in r²SCAN (a full calculation may find another magnetic order, and a gap that differs by about 1 eV).", "The relaxed crystal is itself among the listed phases, one built by analogy with a form of CrP.", "DFT often gives a metal weak moments that the real one lacks, so this one's may not be real."]}, "run_times": {"relaxation_and_ground_state": ["The learned potential PET-OMat, first guess at the structure, which DFT may not use (8 atoms): 11 s on 4 vCPUs (AMD EPYC).", "r²SCAN single point, 12 runs (8 atoms): from 7 s (288 k-points, light settings) to 52 s (320 k-points, spin-polarised, light settings) on 4 vCPUs (Intel Xeon), summing to 4.0 min.", "r²SCAN single point, 9 runs (spin-polarised): from 7 s (16 atoms, 160 k-points, light settings) to 25 s (16 atoms, 180 k-points, light settings) on 16 vCPUs, summing to 2.2 min.", "r²SCAN relaxation, 3 runs (8 atoms, 360 k-points): from 8 s (7 steps) to 26 s (spin-polarised, 7 steps) on 16 vCPUs (Intel Xeon), summing to 44 s.", "r²SCAN single point with band energies (8 atoms, 792 k-points, bands at 345 k-points, spin-polarised): 42 s on 16 vCPUs (Intel Xeon).", "Together these used 75 vCPU-minutes."]}}